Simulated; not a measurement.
{"formula": "TiRuPt", "space_group": "Amm2", "property": "plasma frequency and Fermi velocity", "method": {"name": "r²SCAN", "program": "The DFT code and BoltzTraP2 26.3.1", "known_error": "In our tests on 28 metals, its plasma frequencies missed the measured ones by 13% in the median and were mostly too high, most of all in the magnets Fe and FeSn, at 1.7 and 2.6 times the measured."}, "notes": ["BoltzTraP2 interpolated the bands from 375 irreducible k-points. The sums over the Fermi surface are at 300 K, without spin–orbit coupling. The plasma frequency is Drude's, unscreened. All electrons are taken to have one mean free path λ, which isn't calculated. Correlations that make electrons heavier are left out."], "structure": {"cell": {"a": 3.725, "b": 3.958, "c": 11.933}, "sites": [["Ti", "2a", 0, 0, 0], ["Ti", "2a", 0, 0, 0.3086], ["Ru", "2b", 0.5, 0, 0.1549], ["Ru", "2b", 0.5, 0, 0.4902], ["Pt", "2a", 0, 0, 0.6544], ["Pt", "2b", 0.5, 0, 0.8239]], "relaxed_in": "r²SCAN", "starting_structure": "a calculated one from the Alexandria database"}, "values": {"plasma_frequency_eV": 4.39, "rms_fermi_velocity_1e5_m_per_s": 3.9, "resistivity_times_mean_free_path_1e-16_ohm_m2": 10.6, "lowest_plasma_frequency_eV": 3.09, "highest_plasma_frequency_eV": 5.35, "resistivity_times_mean_free_path_along_best_axis_1e-16_ohm_m2": 7.4, "resistivity_times_mean_free_path_along_worst_axis_1e-16_ohm_m2": 21.1}, "ground_state": {"method": "r²SCAN", "program": "dft", "energy_above_hull_meV_per_atom": 74, "magnetic_order": "none"}, "notes_on_the_results": {"notes": ["The plasma frequency is 5.35 eV along b, 4.42 along a and 3.09 along c, with a root mean square of 4.39. On their own k-mesh, these sums have 0.71 states per eV and atom at the Fermi level.", "The resistivity times λ is 7.40 × 10⁻¹⁶ Ω m² along b, 9.99 along a and 21.1 along c, with a harmonic mean of 10.6."]}, "run_times": {"this_property": ["r²SCAN single point with band energies, 2 runs (6 atoms, 480 k-points): 54 s (bands at 156 k-points) and 60 s (bands at 320 k-points) on 4 vCPUs (Intel Xeon).", "r²SCAN single point with band energies (6 atoms, 480 k-points, bands at 375 k-points): 15 s on 16 vCPUs (Intel Xeon).", "BoltzTraP2, band interpolation and Boltzmann transport, 2 runs (6 atoms, 7 bands): 5 s (375 irreducible k-points) and 6 s (156 irreducible k-points) on 4 vCPUs (AMD EPYC).", "Together these used 12 vCPU-minutes."]}}